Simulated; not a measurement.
{"formula": "CmTlPo2", "space_group": "R-3m", "property": "Bader charges", "method": {"name": "r²SCAN+rVV10, with Bader's analysis of the density", "program": "our DFT code", "known_error": "In our tests on over 100 crystals, our DFT code's and VASP's mean charges of an element differed by 0.01 e in the median, and by about 0.3 e at most, in perchlorates, where our DFT code's match a calculation with all the electrons."}, "notes": ["A Bader charge is not an oxidation state: in a salt it's usually smaller, and in an alloy it also counts how the atoms share the space.", "Our own script averages the atoms' charges, and gives any maximum of the density on a bond between two like atoms of a non-metal or metalloid to those atoms.", "The values leave out spin–orbit coupling.", "The remaining notes are on the crystal's structure and ground state.", "Nearly all the compounds of Cm and Po from which the hull is built are copies of like elements' compounds, so a missing competing phase is likelier than usual.", "The ground state's two gaps alone don't show whether spin–orbit coupling has inverted the bands.", "Without spin–orbit coupling, the gap in r²SCAN+rVV10 of a compound of Pb, Bi or Po can be far wider than the real one, as it is in PbTe and Bi₂Te₃.", "With spin–orbit coupling a gap in r²SCAN+rVV10 is usually too narrow, unless the bands are inverted, so it needn't be nearer the real one than the gap without.", "r²SCAN+rVV10 can choose the wrong magnetic order, or give one to a crystal that really has none."], "structure": {"cell": {"a": 4.575, "c": 24.656}, "sites": [["Cm", "3a", 0, 0, 0], ["Tl", "3b", 0, 0, 0.5], ["Po", "6c", 0, 0, 0.2587]], "relaxed_in": "r²SCAN+rVV10", "starting_structure": "a guess, made by putting other elements into another crystal's structure, with its cell estimated from like compounds, by learned potentials and a fit to DFT's volumes"}, "values": {"mean_charges_e": {"Cm": 1.55, "Tl": 0.43, "Po": -0.99}, "mean_basin_volumes_Å3": {"Cm": 23.5, "Tl": 33.0, "Po": 46.2}}, "ground_state": {"method": "r²SCAN+rVV10", "program": "our DFT code", "energy_above_hull_meV_per_atom": 0, "magnetic_order": "antiferromagnetic"}, "run_times": {"this_property": ["Our DFT code, r²SCAN+rVV10 single point with Bader charges (8 atoms, 128 k-points, spin-polarised): 14 s on 16 vCPUs (AMD EPYC)."]}}